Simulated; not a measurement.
{"formula": "ScIr", "space_group": "Pm-3m", "property": "relaxed structure and ground state", "method": {"name": "rVV10", "program": "VASP 6.6.1", "in_general": "The crystal is relaxed with density functional theory in VASP, a plane-wave PAW code, using rVV10, a nonlocal van der Waals functional, with spin. DFT starts from a learned potential's guess (PET-MAD or PET-OMat) where that lies near the starting structure, and from the starting structure too where the guess goes far. A few collinear magnetic orders are tried wherever a moment survives, and the relaxation keeps the starting symmetry unless such an order lowers it. All this is at 0 K, for perfectly ordered crystals, without zero-point energy, spin–orbit coupling or a Hubbard U. VASP gives the energies, forces and stresses, and our own optimiser moves the atoms and the cell, with the stress corrected for the finite cutoff."}, "structure": {"cell": {"a": 3.25}, "sites": [["Sc", "1a", 0, 0, 0], ["Ir", "1b", 0.5, 0.5, 0.5]], "relaxed_in": "rVV10", "starting_structure": "a measured one from the Crystallography Open Database", "before_relaxation": {"space_group": "Pm-3m", "cell": {"a": 3.206}, "sites": [["Sc", "1a", 0, 0, 0], ["Ir", "1b", 0.5, 0.5, 0.5]]}}, "values": {"volume_Å3_per_atom": 17.16, "density_g_per_cm3": 11.48, "formation_energy_eV_per_atom": -1.063, "band_gap_eV": 0.0, "magnetic_order": "none"}, "measured": ["Measured at an unlisted temperature: a = 3.206 Å (Transactions of the Metallurgical Society of AIME 224, 1082, 1962; COD 1537629). The relaxed volume is 4.2% larger."], "notes_on_the_results": {"notes": ["Relaxed ScIr: space group Pm-3m, 2 atoms in the primitive cell, 17.16 Å³ per atom, 11.48 g/cm³", "Neighbours: Sc has 8 Ir at 2.81 Å and 6 Sc at 3.25 Å. Ir has 8 Sc at 2.81 Å and 6 Ir at 3.25 Å.", "Formation energy: −1.063 eV per atom, from hcp Sc (space group P6_3/mmc) and fcc Ir (space group Fm-3m).", "Magnetism: no moments. No lower state came from starting with parallel spins.", "Band gap (rVV10): none, as the valence and conduction bands overlap, by at least 0.55 eV. The density of states at the Fermi level, averaged over about 0.1 eV, is 0.24 per eV per atom."]}, "run_times": {"this_calculation": ["VASP, rVV10 single point, 3 runs (2 atoms, light settings): from 12 s (1,024 k-points) to 26 s (128 k-points, spin-polarised) on 16 vCPUs (AMD EPYC), summing to 59 s.", "The learned potential PET-OMat, finite-difference Hessian to precondition DFT's relaxation, 2 runs (2 atoms): 4 s each on 4 vCPUs (AMD EPYC).", "VASP, rVV10 relaxation, 2 runs (2 atoms, 3 steps): 44 s (1,372 k-points) and 47 s (3,456 k-points) on 16 vCPUs (AMD EPYC).", "VASP, rVV10 single point with band energies (2 atoms, 1,372 k-points, bands at 521 k-points): 37 s on 16 vCPUs (AMD EPYC).", "Together these used 50 vCPU-minutes."]}}